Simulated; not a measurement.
{"formula": "Y2NiRuO6", "space_group": "P2_1/c", "property": "band gap and magnetic moments under pressure", "method": {"name": "r²SCAN+U (U = 2.4 eV on Ni), from cells of slightly less and more volume with the shape and atoms relaxed, at 0 K", "program": "dft", "known_error": "In our tests of r²SCAN on nine mostly stiff crystals without moments, the gap's dE/d ln V was on average 1.0 eV from the measured one and its dE/dP 7 meV per GPa, though a soft crystal's error per GPa can be many times that, and those tests say nothing of a magnet's slopes."}, "notes": ["The remaining notes are on the crystal's structure and ground state.", "r²SCAN+U can choose the wrong magnetic order, or give one to a crystal that really has none."], "caution": "Some of these results are doubtful; see the notes after them.", "values": {"gap_slope_with_pressure_meV_per_GPa": -1.5, "gap_slope_with_log_volume_eV": 0.28, "least_direct_gap_slope_with_log_volume_eV": -0.53, "log_moment_slope_with_log_volume": 0.26, "hydrostatic_bulk_modulus_GPa": 187}, "structure": {"cell": {"a": 5.251, "b": 5.737, "c": 9.182, "beta": 125.24}, "sites": [["Y", "4e", 0.2216, 0.0795, 0.7495], ["Ni", "2a", 0, 0, 0], ["Ru", "2d", 0.5, 0, 0.5], ["O", "4e", 0.1286, 0.1899, 0.443], ["O", "4e", 0.2591, 0.6949, 0.4392], ["O", "4e", 0.3779, 0.0429, 0.2562]], "relaxed_in": "r²SCAN+U (U = 2.4 eV on Ni)", "starting_structure": "a calculated one from the Materials Project"}, "ground_state": {"method": "r²SCAN+U", "program": "dft", "energy_above_hull_meV_per_atom": 12, "band_gap_eV": 0.41, "magnetic_order": "ferrimagnetic"}, "notes_on_the_results": {"notes": ["With 2% less and more volume (steps of 0.02 in ln V), and the shape and atoms relaxed, in the same magnetic order, the pressure changes by +3.90 and −3.56 GPa, which is a bulk modulus of 187 GPa. Each 1% of volume changes a by 0.44%, b by 0.16% and c by 0.38%, and the angles too.", "The r²SCAN+U gap changes by −5 meV when squeezed and by +6 meV when stretched, so dE/d ln V is 0.28 eV and dE/dP is −1.5 meV per GPa.", "The least direct gap changes by +12 meV when squeezed and by −9 meV when stretched, so its dE/d ln V is −0.53 eV and its dE/dP is 2.8 meV per GPa.", "The integral of the spin density's size, which is 0.37 μB per atom, changes by −0.52% when squeezed and by +0.51% when stretched, so d ln m/d ln V is 0.26.", "A slope of under 1 eV in the volume is within the method's error, so even its sign is unsure.", "The remaining notes are on the crystal's structure and ground state.", "The crystal has moments on Ru, which has no U, and in our tests on such compounds the gap in r²SCAN+U was typically a third of HSE06's.", "The ground state leaves out spin–orbit coupling, which is strong on Ru, and can change or remove the moments, and with them the order and any gap."]}, "run_times": {"this_property": ["r²SCAN+U relaxation in a fixed cell, 9 runs (20 atoms, 180 k-points, spin-polarised): from 39 s (2 steps) to 79 s (5 steps) on 16 vCPUs (AMD EPYC), summing to 8.4 min.", "r²SCAN+U single point with band energies, 3 runs (20 atoms, 180 k-points, spin-polarised): from 30 s (bands at 78 k-points) to 37 s (bands at 72 k-points) on 16 vCPUs (AMD EPYC), summing to 98 s.", "Together these used 2.7 vCPU-hours."]}}